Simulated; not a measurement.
{"formula": "SrRhIrP2", "space_group": "I-4m2", "property": "plasma frequency and Fermi velocity", "method": {"name": "r²SCAN", "program": "The DFT code and BoltzTraP2 26.3.1", "known_error": "In our tests on 28 metals, its plasma frequencies missed the measured ones by 13% in the median and were mostly too high, most of all in the magnets Fe and FeSn, at 1.7 and 2.6 times the measured."}, "notes": ["BoltzTraP2 interpolated the bands from 210 irreducible k-points. The sums over the Fermi surface are at 300 K, without spin–orbit coupling. The plasma frequency is Drude's, unscreened. All electrons are taken to have one mean free path λ, which isn't calculated. Correlations that make electrons heavier are left out."], "values": {"plasma_frequency_eV": 4.46, "rms_fermi_velocity_1e5_m_per_s": 6.06, "resistivity_times_mean_free_path_1e-16_ohm_m2": 15.5, "lowest_plasma_frequency_eV": 4.4, "highest_plasma_frequency_eV": 4.49, "resistivity_times_mean_free_path_along_best_axis_1e-16_ohm_m2": 15.3, "resistivity_times_mean_free_path_along_worst_axis_1e-16_ohm_m2": 15.9}, "structure": {"cell": {"a": 3.928, "c": 12.031}, "sites": [["Sr", "2a", 0, 0, 0], ["Rh", "2c", 0, 0.5, 0.25], ["Ir", "2d", 0, 0.5, 0.75], ["P", "4e", 0, 0, 0.3576]], "relaxed_in": "r²SCAN", "starting_structure": "a calculated one from the Alexandria database"}, "ground_state": {"method": "r²SCAN", "program": "dft", "energy_above_hull_meV_per_atom": 71, "magnetic_order": "none"}, "notes_on_the_results": {"notes": ["The plasma frequency is 4.49 eV in the ab plane and 4.40 along c, with a root mean square of 4.46. On their own k-mesh, these sums have 0.39 states per eV and atom at the Fermi level.", "The resistivity times λ is 15.3 × 10⁻¹⁶ Ω m² in the ab plane and 15.9 along c, with a harmonic mean of 15.5."]}, "run_times": {"this_property": ["r²SCAN single point with band energies, 3 runs (5 atoms, 512 k-points): from 13 s (bands at 87 k-points) to 40 s (bands at 320 k-points) on 4 vCPUs (Intel Xeon), summing to 73 s.", "BoltzTraP2, band interpolation and Boltzmann transport, 2 runs (5 atoms, 3 bands): 6 s (87 irreducible k-points) and 6 s (210 irreducible k-points) on 4 vCPUs (Intel Xeon).", "Together these used 5.7 vCPU-minutes."]}}